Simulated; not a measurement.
{"material": "amorphous Si₁O₀.₄₄N₁.₀₄ on Ga₂AsP", "family": "amorphous insulators on silicon, germanium and other cubic channels", "design": {"channel": "Ga2AsP", "host": "Si", "guest": "Si", "share": 0.4, "nitrogen": 0.7}, "what": "one periodic stack of amorphous Si₁O₀.₄₄N₁.₀₄ and Ga₂AsP(001), with two interfaces", "formula": "Ga48As20N72O30P20Si63", "method": "A stack is periodic, with two abrupt interfaces on Ga₂AsP(001), and has no native oxide, interlayer, hydrogen or fixed charge. Both of the channel's faces end in Ga. The insulator has just enough extra anions to take the electrons of the faces' cut bonds. The channel is an unstrained, ordered cell of eight atoms, and not a random alloy. The insulator was melted and quenched between the faces by the learned potential PET-MAD, with every mass set to 25 u, under restraints that keep the channel whole, its back bonds free of anions, the anions apart and the film unpolarised. Then r²SCAN relaxed it for up to about eight steps at one k-point, with the channel's inner planes held, and lined up the two sides by the potentials at their atoms. The insulator's edges are medians over 5 cells of the glass alone, which PET-MAD quenched and r²SCAN relaxed. They are from PBE0 with 1/ε∞ of exact exchange, in one snapshot of PET-MAD's zero-point and 300 K vibrations. The channel's edges are HSE06's at r²SCAN's lattice, with the valence edge raised as spin–orbit coupling raises r²SCAN's. The code is our DFT code, but for the channel's lattice and spin–orbit shift and the glass's ε∞, which are VASP's.", "check_against_measurements": {"summary": "This method failed its check, against internal photoemission from one group on 12 channels and photoemission from seven groups on silicon. Between channels, a change in the insulator's conduction edge over the channel's valence edge was 0.68 eV off (root mean square), where 0.5 was allowed and predicting no change gives 0.70. A change of insulator was 0.69 eV off for electrons, against 0.64, and 0.87 for holes, against 0.92. Without silica, both were about twice as far off as predicting no change. Against internal photoemission, the conduction edges of insulators other than silica lay 0.5 eV too low on silicon, on average, and 0.5 eV too high on germanium. Barriers for holes were 0.7 eV too high on average, and Al₂O₃'s and HfO₂'s on silicon 0.9 to 2.3 eV too high. Nine of the alloy channels weren't compared, SiGe among them. The channel's gap, which the barrier for electrons subtracts, is unchecked, as are the density, the permittivity and the bonds.", "properties": {}}, "caveats": ["The potential feels no long-range field, and it sets where the ions near the interface end up, and so the interface's dipole. Melting eight pairs again in r²SCAN moved their mean barriers by up to 0.7 eV, and the standard errors leave that out.", "A stack has a gap if r²SCAN gives it over 0.3 eV at its one k-point. The others are averaged in, and the mean is unsound if they are the majority.", "By our own rule, a cell is partly crystallised if its cations' strongest Bragg peak is over half a perfect crystal's. Glassy ones have 0.15 to 0.4 of it, and some lie between.", "The hybrid's gaps of these glasses can miss those of real films by about 2 eV either way. Silica's is 9.9 eV against a measured 8.9 (Afanas'ev and Stesmans, 2000)."], "this_stack": {"electron_barrier_ev": 1.79, "hole_barrier_ev": 2.184, "r2scan_gap_at_one_k_point_ev": 1.214}, "mean_of_all_stacks": {"electron_barrier_ev": 2.354, "hole_barrier_ev": 1.619, "percent_with_a_gap": 60.0}, "partly_crystallised": false, "strongest_bragg_peak_of_the_cations": 0.157, "mean_atom_of_the_channel_faces": {"bonds_to_insulator_anions": 1.75, "bonds_to_insulator_cations": 0.188, "bonds_along_the_face": 0.0, "share_with_under_four_bonds": 0.312}, "largest_force_left_ev_angstrom": 0.116, "quench_ps": 13.8, "structure_from_learned_potential": {"lattice_angstrom": [[11.115, 0.0, 0.0], [0.0, 11.115, 0.0], [0.0, 0.0, 32.173]], "sites_fractional": [["Ga", 0.9923, 0.9809, 0.4033], ["Ga", 0.2625, 0.2476, 0.4201], ["Ga", 0.0407, 0.4653, 0.4438], ["Ga", 0.2279, 0.7116, 0.4238], ["Ga", 0.4785, 0.0543, 0.454], ["Ga", 0.7647, 0.2906, 0.4335], ["Ga", 0.5163, 0.4871, 0.4385], ["Ga", 0.8053, 0.7987, 0.4404], ["P", 0.128, 0.3709, 0.3861], ["As", 0.396, 0.1168, 0.3852], ["P", 0.1444, 0.8647, 0.3801], ["As", 0.3962, 0.6196, 0.3906], ["P", 0.63, 0.3799, 0.3883], ["As", 0.867, 0.1445, 0.3853], ["P", 0.6347, 0.8891, 0.3997], ["As", 0.8823, 0.6169, 0.3977], ["Ga", 0.006, 0.254, 0.3426], ["Ga", 0.2553, 0.0037, 0.3424], ["Ga", 0.997, 0.7357, 0.3463], ["Ga", 0.2538, 0.5045, 0.3458], ["Ga", 0.5129, 0.2531, 0.3443], ["Ga", 0.7374, 0.999, 0.3476], ["Ga", 0.5196, 0.7618, 0.3503], ["Ga", 0.7546, 0.5137, 0.3476], ["P", 0.125, 0.125, 0.3023], ["As", 0.375, 0.375, 0.3023], ["P", 0.125, 0.625, 0.3023], ["As", 0.375, 0.875, 0.3023], ["P", 0.625, 0.125, 0.3023], ["As", 0.875, 0.375, 0.3023], ["P", 0.625, 0.625, 0.3023], ["As", 0.875, 0.875, 0.3023], ["Ga", 0.0044, 0.0, 0.2591], ["Ga", 0.2456, 0.25, 0.2591], ["Ga", 0.0044, 0.5, 0.2591], ["Ga", 0.2456, 0.75, 0.2591], ["Ga", 0.5044, 0.0, 0.2591], ["Ga", 0.7456, 0.25, 0.2591], ["Ga", 0.5044, 0.5, 0.2591], ["Ga", 0.7456, 0.75, 0.2591], ["P", 0.125, 0.375, 0.2159], ["As", 0.375, 0.125, 0.2159], ["P", 0.125, 0.875, 0.2159], ["As", 0.375, 0.625, 0.2159], ["P", 0.625, 0.375, 0.2159], ["As", 0.875, 0.125, 0.2159], ["P", 0.625, 0.875, 0.2159], ["As", 0.875, 0.625, 0.2159], ["Ga", 0.0044, 0.25, 0.1727], ["Ga", 0.2456, 0.0, 0.1727], ["Ga", 0.0044, 0.75, 0.1727], ["Ga", 0.2456, 0.5, 0.1727], ["Ga", 0.5044, 0.25, 0.1727], ["Ga", 0.7456, 0.0, 0.1727], ["Ga", 0.5044, 0.75, 0.1727], ["Ga", 0.7456, 0.5, 0.1727], ["P", 0.125, 0.125, 0.1296], ["As", 0.375, 0.375, 0.1296], ["P", 0.125, 0.625, 0.1296], ["As", 0.375, 0.875, 0.1296], ["P", 0.625, 0.125, 0.1296], ["As", 0.875, 0.375, 0.1296], ["P", 0.625, 0.625, 0.1296], ["As", 0.875, 0.875, 0.1296], ["Ga", 0.0127, 0.9881, 0.0872], ["Ga", 0.2456, 0.2521, 0.0877], ["Ga", 0.0022, 0.5056, 0.0878], ["Ga", 0.2542, 0.7525, 0.0815], ["Ga", 0.4966, 0.0106, 0.0828], ["Ga", 0.732, 0.2579, 0.0867], ["Ga", 0.5021, 0.5007, 0.0845], ["Ga", 0.747, 0.7531, 0.0874], ["P", 0.1317, 0.3855, 0.0463], ["As", 0.3524, 0.1363, 0.0381], ["P", 0.1288, 0.8817, 0.035], ["As", 0.4044, 0.6402, 0.0361], ["P", 0.6109, 0.3738, 0.0397], ["As", 0.8892, 0.1374, 0.0561], ["P", 0.6492, 0.8965, 0.0446], ["As", 0.8798, 0.635, 0.0428], ["Ga", 0.0012, 0.2619, 0.0087], ["Ga", 0.1941, 0.053, 0.9878], ["Ga", 0.0339, 0.7224, 0.9976], ["Ga", 0.2351, 0.5323, 0.0088], ["Ga", 0.4673, 0.2627, 0.9887], ["Ga", 0.7958, 0.0138, 0.0078], ["Ga", 0.56, 0.7941, 0.9911], ["Ga", 0.7789, 0.4757, 0.0082], ["O", 0.978, 0.1372, 0.4767], ["Si", 0.12, 0.1137, 0.7528], ["N", 0.061, 0.3628, 0.4938], ["N", 0.714, 0.7171, 0.7202], ["O", 0.5726, 0.5655, 0.9215], ["Si", 0.0647, 0.0188, 0.837], ["N", 0.5245, 0.7308, 0.8599], ["N", 0.876, 0.3615, 0.7743], ["O", 0.9034, 0.4759, 0.5948], ["N", 0.339, 0.6252, 0.9185], ["Si", 0.6982, 0.8659, 0.7089], ["N", 0.9055, 0.9513, 0.5304], ["O", 0.3822, 0.3749, 0.4499], ["Si", 0.9918, 0.9924, 0.4888], ["Si", 0.1484, 0.7482, 0.844], ["N", 0.1793, 0.1101, 0.6427], ["O", 0.61, 0.9353, 0.7413], ["N", 0.3943, 0.9544, 0.4915], ["N", 0.6779, 0.7825, 0.8017], ["Si", 0.4917, 0.4956, 0.7839], ["N", 0.4165, 0.3738, 0.7633], ["Si", 0.3953, 0.8079, 0.5083], ["N", 0.7632, 0.8833, 0.8772], ["N", 0.8524, 0.995, 0.9534], ["Si", 0.8863, 0.2595, 0.8654], ["Si", 0.4179, 0.7509, 0.8198], ["N", 0.7859, 0.6562, 0.8764], ["N", 0.8171, 0.3417, 0.4856], ["N", 0.261, 0.3074, 0.6916], ["Si", 0.5969, 0.2052, 0.5344], ["Si", 0.5934, 0.1747, 0.9199], ["Si", 0.7408, 0.027, 0.86], ["N", 0.1423, 0.9638, 0.5029], ["Si", 0.547, 0.1601, 0.8282], ["Si", 0.1552, 0.649, 0.4996], ["N", 0.8839, 0.631, 0.7754], ["Si", 0.3915, 0.3025, 0.8922], ["N", 0.4317, 0.1385, 0.793], ["N", 0.7803, 0.7525, 0.497], ["O", 0.7764, 0.5041, 0.7112], ["N", 0.2848, 0.1667, 0.4723], ["Si", 0.963, 0.9383, 0.7046], ["N", 0.5449, 0.8993, 0.5874], ["Si", 0.5508, 0.1495, 0.6738], ["Si", 0.3991, 0.8441, 0.5962], ["Si", 0.2558, 0.5866, 0.6991], ["Si", 0.2627, 0.4199, 0.648], ["N", 0.9065, 0.6298, 0.6554], ["Si", 0.937, 0.7301, 0.8809], ["N", 0.25, 0.2491, 0.8789], ["N", 0.085, 0.6716, 0.8846], ["O", 0.2867, 0.7271, 0.4826], ["Si", 0.7536, 0.9944, 0.6496], ["N", 0.6451, 0.1008, 0.6372], ["Si", 0.1767, 0.5932, 0.92], ["N", 0.2968, 0.7676, 0.8533], ["N", 0.1391, 0.685, 0.7948], ["O", 0.4561, 0.7303, 0.6229], ["O", 0.4268, 0.8958, 0.9869], ["O", 0.0002, 0.8717, 0.661], ["O", 0.7806, 0.3542, 0.8505], ["N", 0.6297, 0.0263, 0.8239], ["N", 0.3486, 0.5328, 0.6657], ["Si", 0.7135, 0.6125, 0.9253], ["N", 0.8934, 0.2442, 0.917], ["O", 0.1412, 0.6714, 0.6899], ["N", 0.0977, 0.9143, 0.5885], ["Si", 0.4418, 0.5035, 0.9171], ["N", 0.317, 0.3031, 0.6172], ["Si", 0.2971, 0.201, 0.6567], ["Si", 0.0109, 0.273, 0.7923], ["Si", 0.7695, 0.6248, 0.6786], ["N", 0.7384, 0.57, 0.5485], ["N", 0.6275, 0.5288, 0.4812], ["Si", 0.1699, 0.3947, 0.531], ["Si", 0.8408, 0.0634, 0.5599], ["N", 0.5023, 0.2026, 0.8772], ["O", 0.6641, 0.2906, 0.9386], ["N", 0.8868, 0.7553, 0.5833], ["O", 0.526, 0.7368, 0.5106], ["Si", 0.2126, 0.0951, 0.8899], ["N", 0.1342, 0.613, 0.9703], ["Si", 0.0506, 0.1648, 0.6634], ["Si", 0.4012, 0.7542, 0.8941], ["N", 0.9367, 0.9066, 0.4496], ["N", 0.1155, 0.4763, 0.6406], ["N", 0.2615, 0.0973, 0.5602], ["Si", 0.7327, 0.3733, 0.8022], ["Si", 0.5815, 0.0507, 0.5882], ["Si", 0.9962, 0.7441, 0.7815], ["N", 0.0215, 0.1059, 0.7944], ["Si", 0.8971, 0.7924, 0.5307], ["O", 0.4223, 0.4359, 0.8707], ["N", 0.8583, 0.9975, 0.6101], ["O", 0.8464, 0.1234, 0.8467], ["N", 0.5114, 0.1106, 0.9574], ["Si", 0.2693, 0.0485, 0.5063], ["O", 0.6904, 0.085, 0.9017], ["Si", 0.0129, 0.3885, 0.6121], ["Si", 0.9614, 0.8738, 0.6113], ["O", 0.4442, 0.8855, 0.9109], ["Si", 0.8903, 0.4902, 0.7435], ["N", 0.8557, 0.329, 0.995], ["N", 0.1441, 0.2702, 0.7626], ["Si", 0.3326, 0.0184, 0.7979], ["Si", 0.728, 0.6631, 0.7708], ["Si", 0.1561, 0.3678, 0.8634], ["Si", 0.2088, 0.014, 0.6028], ["Si", 0.3459, 0.2284, 0.5716], ["Si", 0.8035, 0.3416, 0.9463], ["Si", 0.7973, 0.8642, 0.931], ["N", 0.8138, 0.9697, 0.6996], ["O", 0.2403, 0.0295, 0.7574], ["O", 0.4144, 0.1165, 0.6622], ["N", 0.2259, 0.0207, 0.8399], ["N", 0.3075, 0.815, 0.5532], ["Si", 0.3866, 0.2757, 0.4877], ["Si", 0.6612, 0.6589, 0.5104], ["Si", 0.5875, 0.9128, 0.7902], ["N", 0.3943, 0.6122, 0.7939], ["Si", 0.0356, 0.5724, 0.6728], ["O", 0.1004, 0.3506, 0.5728], ["Si", 0.2624, 0.3576, 0.7412], ["N", 0.4318, 0.889, 0.7957], ["Si", 0.2371, 0.5655, 0.7918], ["N", 0.6908, 0.0902, 0.5513], ["N", 0.0598, 0.1438, 0.972], ["N", 0.4119, 0.366, 0.9426], ["Si", 0.7154, 0.4428, 0.5159], ["N", 0.7898, 0.4985, 0.9471], ["N", 0.49, 0.1684, 0.572], ["N", 0.5266, 0.202, 0.4865], ["N", 0.0575, 0.7457, 0.5237], ["N", 0.9742, 0.2726, 0.644], ["O", 0.9108, 0.1928, 0.5485], ["N", 0.6943, 0.6466, 0.6307], ["N", 0.5755, 0.2171, 0.7162], ["N", 0.2757, 0.0392, 0.9347], ["O", 0.0097, 0.4939, 0.7162], ["Si", 0.509, 0.2457, 0.7605], ["N", 0.2305, 0.5084, 0.7434], ["Si", 0.681, 0.7602, 0.8556], ["N", 0.037, 0.079, 0.7086], ["N", 0.0205, 0.3121, 0.8441], ["O", 0.6446, 0.3408, 0.5428], ["Si", 0.9634, 0.1071, 0.9334], ["O", 0.3161, 0.9323, 0.6238], ["N", 0.6173, 0.2721, 0.7989], ["Si", 0.5985, 0.7735, 0.6239], ["N", 0.3192, 0.3307, 0.5322], ["O", 0.2065, 0.4589, 0.8254], ["Si", 0.9452, 0.2609, 0.5037], ["O", 0.196, 0.5396, 0.5298], ["N", 0.0068, 0.8316, 0.834], ["N", 0.693, 0.7576, 0.9508], ["O", 0.9906, 0.849, 0.7453], ["Si", 0.4168, 0.9879, 0.9476], ["Si", 0.1512, 0.8554, 0.5428], ["O", 0.927, 0.7859, 0.928], ["N", 0.6572, 0.872, 0.6586], ["O", 0.1555, 0.4537, 0.9047], ["N", 0.1192, 0.6089, 0.4513], ["N", 0.6483, 0.5161, 0.787], ["Si", 0.8254, 0.6096, 0.5978], ["N", 0.0539, 0.0636, 0.8891]]}, "structure_after_r2scan": {"lattice_angstrom": [[11.115, 0.0, 0.0], [0.0, 11.115, 0.0], [0.0, 0.0, 32.173]], "sites_fractional": [["Ga", 0.9856, 0.9763, 0.4051], ["Ga", 0.258, 0.2431, 0.4197], ["Ga", 0.0297, 0.4589, 0.4432], ["Ga", 0.2191, 0.7059, 0.4249], ["Ga", 0.4555, 0.0542, 0.4572], ["Ga", 0.7575, 0.2863, 0.4338], ["Ga", 0.5043, 0.4793, 0.4387], ["Ga", 0.7938, 0.7926, 0.4409], ["P", 0.1247, 0.3672, 0.3861], ["As", 0.3931, 0.1115, 0.3858], ["P", 0.1389, 0.8619, 0.3815], ["As", 0.39, 0.6181, 0.3917], ["P", 0.6233, 0.3768, 0.3886], ["As", 0.8645, 0.1419, 0.3858], ["P", 0.6309, 0.8829, 0.3988], ["As", 0.8759, 0.611, 0.3986], ["Ga", 0.0038, 0.2509, 0.3428], ["Ga", 0.2512, 0.9996, 0.3431], ["Ga", 0.9935, 0.7319, 0.3469], ["Ga", 0.251, 0.5021, 0.3463], ["Ga", 0.51, 0.2494, 0.3445], ["Ga", 0.7344, 0.9957, 0.3478], ["Ga", 0.5176, 0.7586, 0.3503], ["Ga", 0.7503, 0.5095, 0.3477], ["P", 0.125, 0.125, 0.3023], ["As", 0.375, 0.375, 0.3023], ["P", 0.125, 0.625, 0.3023], ["As", 0.375, 0.875, 0.3023], ["P", 0.625, 0.125, 0.3023], ["As", 0.875, 0.375, 0.3023], ["P", 0.625, 0.625, 0.3023], ["As", 0.875, 0.875, 0.3023], ["Ga", 0.0044, 0.0, 0.2591], ["Ga", 0.2456, 0.25, 0.2591], ["Ga", 0.0044, 0.5, 0.2591], ["Ga", 0.2456, 0.75, 0.2591], ["Ga", 0.5044, 0.0, 0.2591], ["Ga", 0.7456, 0.25, 0.2591], ["Ga", 0.5044, 0.5, 0.2591], ["Ga", 0.7456, 0.75, 0.2591], ["P", 0.125, 0.375, 0.2159], ["As", 0.375, 0.125, 0.2159], ["P", 0.125, 0.875, 0.2159], ["As", 0.375, 0.625, 0.2159], ["P", 0.625, 0.375, 0.2159], ["As", 0.875, 0.125, 0.2159], ["P", 0.625, 0.875, 0.2159], ["As", 0.875, 0.625, 0.2159], ["Ga", 0.0044, 0.25, 0.1727], ["Ga", 0.2456, 0.0, 0.1727], ["Ga", 0.0044, 0.75, 0.1727], ["Ga", 0.2456, 0.5, 0.1727], ["Ga", 0.5044, 0.25, 0.1727], ["Ga", 0.7456, 0.0, 0.1727], ["Ga", 0.5044, 0.75, 0.1727], ["Ga", 0.7456, 0.5, 0.1727], ["P", 0.125, 0.125, 0.1296], ["As", 0.375, 0.375, 0.1296], ["P", 0.125, 0.625, 0.1296], ["As", 0.375, 0.875, 0.1296], ["P", 0.625, 0.125, 0.1296], ["As", 0.875, 0.375, 0.1296], ["P", 0.625, 0.625, 0.1296], ["As", 0.875, 0.875, 0.1296], ["Ga", 0.011, 0.9894, 0.0877], ["Ga", 0.241, 0.2553, 0.0878], ["Ga", 0.0004, 0.5069, 0.0876], ["Ga", 0.2513, 0.7536, 0.0816], ["Ga", 0.4934, 0.0123, 0.0832], ["Ga", 0.7294, 0.2588, 0.0867], ["Ga", 0.4998, 0.5022, 0.0847], ["Ga", 0.7436, 0.7555, 0.0876], ["P", 0.1245, 0.3841, 0.0454], ["As", 0.3434, 0.1338, 0.0384], ["P", 0.1235, 0.8813, 0.0354], ["As", 0.3981, 0.6395, 0.0357], ["P", 0.6031, 0.3717, 0.0401], ["As", 0.8833, 0.134, 0.0564], ["P", 0.6402, 0.8954, 0.0447], ["As", 0.8712, 0.633, 0.0431], ["Ga", 0.9885, 0.2613, 0.0084], ["Ga", 0.1799, 0.0521, 0.9882], ["Ga", 0.0259, 0.7213, 0.0001], ["Ga", 0.2277, 0.5315, 0.0082], ["Ga", 0.456, 0.2599, 0.9893], ["Ga", 0.7834, 0.0141, 0.0081], ["Ga", 0.5427, 0.7911, 0.9926], ["Ga", 0.7675, 0.4756, 0.0084], ["O", 0.9632, 0.1278, 0.478], ["Si", 0.0987, 0.108, 0.7532], ["N", 0.0453, 0.3542, 0.4936], ["N", 0.6929, 0.7089, 0.7208], ["O", 0.554, 0.5649, 0.922], ["Si", 0.0463, 0.016, 0.8378], ["N", 0.5039, 0.7284, 0.8601], ["N", 0.8544, 0.3561, 0.7754], ["O", 0.8852, 0.4659, 0.5945], ["N", 0.3206, 0.6209, 0.9191], ["Si", 0.6784, 0.8578, 0.7093], ["N", 0.8883, 0.9413, 0.5313], ["O", 0.3688, 0.367, 0.4507], ["Si", 0.9763, 0.9832, 0.4902], ["Si", 0.1285, 0.7412, 0.8448], ["N", 0.16, 0.1013, 0.6439], ["O", 0.586, 0.9264, 0.7407], ["N", 0.3792, 0.9458, 0.4937], ["N", 0.6568, 0.779, 0.8019], ["Si", 0.4706, 0.4907, 0.7845], ["N", 0.3951, 0.3694, 0.7638], ["Si", 0.3812, 0.7993, 0.5103], ["N", 0.7401, 0.8832, 0.8773], ["N", 0.8342, 0.9952, 0.9531], ["Si", 0.8658, 0.2572, 0.8659], ["Si", 0.3969, 0.747, 0.8202], ["N", 0.7671, 0.6557, 0.8767], ["N", 0.8009, 0.3322, 0.4875], ["N", 0.2418, 0.2993, 0.6926], ["Si", 0.5817, 0.1982, 0.5365], ["Si", 0.5766, 0.174, 0.9201], ["Si", 0.7211, 0.0258, 0.8592], ["N", 0.1262, 0.9551, 0.5046], ["Si", 0.5256, 0.1565, 0.8287], ["Si", 0.1416, 0.6404, 0.5002], ["N", 0.8627, 0.6247, 0.7762], ["Si", 0.372, 0.2998, 0.8929], ["N", 0.4114, 0.1345, 0.7932], ["N", 0.766, 0.7422, 0.4972], ["O", 0.7541, 0.4964, 0.7123], ["N", 0.277, 0.1551, 0.4725], ["Si", 0.9423, 0.9303, 0.7057], ["N", 0.5258, 0.8895, 0.5889], ["Si", 0.5323, 0.1434, 0.6748], ["Si", 0.3801, 0.8349, 0.5981], ["Si", 0.2348, 0.5799, 0.6988], ["Si", 0.2429, 0.4103, 0.6487], ["N", 0.8837, 0.6153, 0.6553], ["Si", 0.9187, 0.7261, 0.8812], ["N", 0.2309, 0.2465, 0.8792], ["N", 0.0654, 0.667, 0.8857], ["O", 0.2736, 0.7191, 0.4844], ["Si", 0.7361, 0.9862, 0.6506], ["N", 0.6255, 0.0904, 0.6387], ["Si", 0.158, 0.5892, 0.9208], ["N", 0.2766, 0.7626, 0.8539], ["N", 0.1185, 0.6791, 0.7954], ["O", 0.4362, 0.7232, 0.6258], ["O", 0.4113, 0.8958, 0.9882], ["O", 0.9774, 0.8615, 0.6623], ["O", 0.7592, 0.3517, 0.8514], ["N", 0.609, 0.0231, 0.8235], ["N", 0.3274, 0.5241, 0.6659], ["Si", 0.6956, 0.612, 0.9258], ["N", 0.8761, 0.2423, 0.9173], ["O", 0.1185, 0.661, 0.6891], ["N", 0.0807, 0.9041, 0.59], ["Si", 0.4242, 0.5008, 0.9174], ["N", 0.298, 0.2933, 0.6184], ["Si", 0.2775, 0.1921, 0.658], ["Si", 0.9896, 0.2683, 0.7929], ["Si", 0.7471, 0.6153, 0.6791], ["N", 0.7221, 0.5618, 0.5494], ["N", 0.6122, 0.5188, 0.4825], ["Si", 0.1525, 0.3858, 0.5314], ["Si", 0.8239, 0.0539, 0.5608], ["N", 0.4825, 0.1999, 0.8779], ["O", 0.6476, 0.2894, 0.9395], ["N", 0.8701, 0.7459, 0.5843], ["O", 0.5117, 0.7274, 0.5121], ["Si", 0.1951, 0.092, 0.8903], ["N", 0.1206, 0.6107, 0.9713], ["Si", 0.0297, 0.1553, 0.6638], ["Si", 0.3821, 0.7498, 0.8947], ["N", 0.9245, 0.8998, 0.4501], ["N", 0.0939, 0.4637, 0.6413], ["N", 0.2443, 0.0886, 0.5617], ["Si", 0.7114, 0.3694, 0.8031], ["Si", 0.5632, 0.0417, 0.5893], ["Si", 0.9753, 0.7368, 0.7825], ["N", 0.0027, 0.1006, 0.7953], ["Si", 0.8816, 0.7816, 0.5316], ["O", 0.4032, 0.4331, 0.8711], ["N", 0.8407, 0.9891, 0.6112], ["O", 0.827, 0.1227, 0.8458], ["N", 0.4975, 0.107, 0.9575], ["Si", 0.2533, 0.0395, 0.5081], ["O", 0.675, 0.0895, 0.9003], ["Si", 0.993, 0.3771, 0.612], ["Si", 0.943, 0.8649, 0.612], ["O", 0.4245, 0.8799, 0.9124], ["Si", 0.8684, 0.4841, 0.7444], ["N", 0.8436, 0.3292, 0.9948], ["N", 0.1217, 0.2652, 0.7628], ["Si", 0.3124, 0.0147, 0.7981], ["Si", 0.7067, 0.6573, 0.7716], ["Si", 0.136, 0.3643, 0.8638], ["Si", 0.1908, 0.0051, 0.6043], ["Si", 0.3284, 0.2195, 0.5728], ["Si", 0.7874, 0.3409, 0.9467], ["Si", 0.7783, 0.8637, 0.9308], ["N", 0.7935, 0.9627, 0.7012], ["O", 0.2194, 0.0245, 0.7578], ["O", 0.3955, 0.109, 0.6643], ["N", 0.2071, 0.0173, 0.8403], ["N", 0.2913, 0.806, 0.5549], ["Si", 0.3726, 0.2694, 0.4893], ["Si", 0.6467, 0.6496, 0.511], ["Si", 0.5662, 0.9089, 0.7899], ["N", 0.3735, 0.6081, 0.7943], ["Si", 0.0139, 0.5601, 0.673], ["O", 0.082, 0.3406, 0.5728], ["Si", 0.241, 0.3521, 0.7418], ["N", 0.4106, 0.8857, 0.7962], ["Si", 0.2166, 0.5603, 0.7918], ["N", 0.6736, 0.0815, 0.5531], ["N", 0.0454, 0.1417, 0.9716], ["N", 0.3961, 0.3633, 0.943], ["Si", 0.6998, 0.4335, 0.5175], ["N", 0.7722, 0.498, 0.9472], ["N", 0.4728, 0.1602, 0.5733], ["N", 0.5127, 0.1978, 0.4886], ["N", 0.042, 0.736, 0.5243], ["N", 0.9523, 0.2606, 0.6433], ["O", 0.8946, 0.1826, 0.5493], ["N", 0.6735, 0.6373, 0.6311], ["N", 0.5559, 0.215, 0.7166], ["N", 0.261, 0.0383, 0.9349], ["O", 0.9878, 0.4866, 0.7173], ["Si", 0.4884, 0.2421, 0.7607], ["N", 0.2103, 0.5034, 0.7435], ["Si", 0.6609, 0.7588, 0.8559], ["N", 0.0164, 0.0706, 0.7093], ["N", 0.0006, 0.309, 0.8444], ["O", 0.6306, 0.3329, 0.5454], ["Si", 0.9464, 0.1056, 0.9337], ["O", 0.2986, 0.9243, 0.6254], ["N", 0.5949, 0.2695, 0.7998], ["Si", 0.579, 0.7651, 0.6248], ["N", 0.3015, 0.3215, 0.5332], ["O", 0.1863, 0.4541, 0.8255], ["Si", 0.9297, 0.2517, 0.5046], ["O", 0.1796, 0.5304, 0.5305], ["N", 0.987, 0.824, 0.8349], ["N", 0.6756, 0.7565, 0.951], ["O", 0.9706, 0.8418, 0.7465], ["Si", 0.4013, 0.9855, 0.9484], ["Si", 0.1348, 0.8456, 0.5442], ["O", 0.9085, 0.7884, 0.927], ["N", 0.6427, 0.8618, 0.6589], ["O", 0.1363, 0.4498, 0.9052], ["N", 0.1113, 0.6009, 0.4514], ["N", 0.628, 0.5117, 0.7882], ["Si", 0.8074, 0.6, 0.5988], ["N", 0.0362, 0.0601, 0.8896]]}, "definitions": "The barrier for holes is the channel's valence edge less the insulator's, and that for electrons is the insulator's conduction edge less the channel's. By our own rule, the glass's valence edge passes over one filled level for every 20 anions, which in oxides usually puts it 0.2 to 0.7 eV under the highest, and with nitrogen can put it further. Its conduction edge passes over up to as many empty levels that are spread over fewer than ten atoms.", "run_times": ["r²SCAN and HSE06 on the channel's crystal in our DFT code (8 atoms): 49 s on 16 vCPUs (AMD EPYC).", "melt, quench and vibrations of the glass with PET-MAD, 6 runs (129 atoms): 2,822 to 3,154 s each on 4 vCPUs (AMD EPYC).", "r²SCAN relaxation of the glass in our DFT code, 5 runs (129 atoms): 83 to 142 s each on 16 vCPUs (AMD EPYC, Intel Xeon).", "levels of the glass in our DFT code, once with HSE06 and twice with dielectric-dependent PBE0, 5 runs (129 atoms): 141 to 441 s each on 16 vCPUs (AMD EPYC, Intel Xeon).", "r²SCAN relaxation of the glass in our DFT code, with no result: 363 s on 16 vCPUs (Intel Xeon).", "melt and quench of the insulator on the channel with PET-MAD, 10 runs (253 atoms): 692 to 1,811 s each on 16 vCPUs (AMD EPYC, Intel Xeon).", "r²SCAN relaxation of the stack in our DFT code, 10 runs (253 atoms): 152 to 381 s each on 16 vCPUs (AMD EPYC, Intel Xeon)."]}